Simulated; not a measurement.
{"formula": "Zn3InAlSe6", "space_group": "R3", "property": "effective masses", "method": {"name": "r²SCAN+rVV10 without spin–orbit coupling or phonons, as the bare bands' conductivity masses, averaged over each edge's carriers at 300 K", "program": "The DFT code and BoltzTraP2 26.3.1", "known_error": "In our tests against HSE06 with spin–orbit coupling, r²SCAN's mean masses were 8% off for the electrons of 12 semiconductors and 13% off for the holes of nine, which were mostly too light."}, "notes": ["A carrier's mass is the harmonic mean over directions.", "The distance to the next band is the least at one k-point, among the states within 0.1 eV of the edge.", "Spin–orbit coupling on its heavy atoms can change the masses markedly.", "The remaining notes are on the crystal's structure and ground state.", "The gap in r²SCAN+rVV10 is typically 20 to 30% too narrow, by our tests."], "values": {"electron_mass_mₑ": 0.19, "electron_masses_by_direction_mₑ": {"in the ab plane": 0.2, "along c": 0.17}, "electron_density_of_states_mass_mₑ": 0.18, "effective_density_of_conduction_states_at_300_K_per_cm3": 1.9e+18, "conduction_bottom_at": "Γ", "distance_to_the_next_conduction_band_eV": 0.74, "hole_mass_mₑ": 0.73, "hole_masses_by_direction_mₑ": {"in the ab plane": 2.6, "along c": 0.3}, "hole_density_of_states_mass_mₑ": 1.6, "effective_density_of_valence_states_at_300_K_per_cm3": 5.1e+19, "valence_top_at": "Γ", "distance_to_the_next_valence_band_eV": 0.07}, "structure": {"cell": {"a": 6.89, "c": 19.522}, "sites": [["Zn", "9b", 0.0061, 0.3109, 0], ["In", "3a", 0, 0, 0.5004], ["Al", "3a", 0, 0, 0.1647], ["Se", "3a", 0, 0, 0.2904], ["Se", "3a", 0, 0, 0.6331], ["Se", "3a", 0, 0, 0.9451], ["Se", "9b", 0.0075, 0.3601, 0.4586]], "relaxed_in": "r²SCAN+rVV10", "starting_structure": "a calculated one, made by putting other elements into a structure from the Materials Project or the Crystallography Open Database and relaxing it with the learned potential PET-OMat"}, "ground_state": {"method": "r²SCAN+rVV10", "program": "dft", "energy_above_hull_meV_per_atom": 20, "magnetic_order": "none"}, "run_times": {"this_property": ["r²SCAN+rVV10 single point with band energies, 6 runs (11 atoms, 50 k-points): from 8 s (bands at 40 k-points) to 30 s (bands at 320 k-points) on 16 vCPUs (AMD EPYC), summing to 2.2 min.", "r²SCAN+rVV10 single point with band energies (11 atoms, 50 k-points, bands at 1 k-point): 10 s on 4 vCPUs (AMD EPYC).", "BoltzTraP2, band interpolation and Boltzmann transport (11 atoms, 4 bands, 524 irreducible k-points): 20 s on 4 vCPUs (Intel Xeon).", "Together these used 37 vCPU-minutes."]}}